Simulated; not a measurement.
{"formula": "Zr5Te6", "space_group": "P-3m1", "property": "surface energy and work function", "of": {"face": "(1 1 -2 0)", "terminations": ["Zr, with 2 Zr at 0.14 Å beneath it as cut", "Zr3Te6, with Zr at 1.61 Å beneath it as cut"]}, "method": {"name": "r²SCAN+rVV10 on a slab", "program": "dft", "known_error": "In our r²SCAN tests, work functions were 0.2 eV too low on average and up to 0.7 (37 faces of 16 crystals), and five elements' mean surface energies within 21% of measurement; compounds' are untested."}, "notes": ["The surface stress is rough: in our test on one face of a metal, it went from 0.8 to 1.9 N/m with the mesh and the thickness.", "The cut breaks 12.4 Zr–Te (2.84 to 3.05 Å) and 8.3 Zr–Zr (3.21 to 3.76 Å) bonds per nm², for the two new faces together.", "The slab's two sides differ, so its energy and stress are their means, and any pair of numbers is in the order of the terminations.", "The slab is bare and stoichiometric. A learned potential (PET-OMat) chose its cut and starting positions, from which r²SCAN+rVV10 relaxed it, with its middle held. A reconstruction may have been missed, and no other thickness was tried.", "The values leave out spin–orbit coupling."], "values": {"mean_surface_energy_J_per_m2": 1.01, "work_function_eV": [3.66, 4.39], "mean_tensile_surface_stress_averaged_over_directions_N_per_m": 0.4, "outer_atoms_move_out_from_slab_middle_A": [{"Zr": -0.49}, {"Te": {"least": 0.07, "greatest": 0.2}, "Zr": -0.47}]}, "structure": {"cell": {"a": 11.764, "c": 7.111}, "sites": [["Zr", "1a", 0, 0, 0], ["Zr", "2d", "1/3", "2/3", 0.4888], ["Zr", "6g", 0.2976, 0, 0], ["Zr", "6h", 0.3634, 0, 0.5], ["Te", "6i", 0.1068, 0.8932, 0.2898], ["Te", "6i", 0.2244, 0.7756, 0.7546], ["Te", "6i", 0.441, 0.559, 0.2083]], "relaxed_in": "r²SCAN+rVV10", "starting_structure": "a calculated one from the Materials Project", "slab": {"atoms": 66, "thickness_A": 11.8, "surface_cell": {"a": 7.11, "b": 20.38, "gamma": 90.0}}}, "ground_state": {"method": "r²SCAN+rVV10", "program": "dft", "energy_above_hull_meV_per_atom": 21, "magnetic_order": "none"}, "notes_on_the_results": {"notes": ["Another cut of this face gives 1.02 J/m², as the mean of its two sides."]}, "run_times": {"this_property": ["The learned potential PET-OMat, first guess at the structure, which DFT may not use (33 atoms): 11 s on 4 vCPUs (AMD EPYC).", "The learned potential PET-OMat, screening and relaxations of candidate slabs, 4 runs: from 56 s (at most 112 atoms, 1 face) to 4.1 min (at most 141 atoms, 3 faces) on 16 vCPUs, summing to 8.9 min.", "r²SCAN+rVV10 relaxation in a fixed cell, 4 runs (66 atoms, cell with vacuum): from 1.7 min (16 k-points, 6 steps) to 3.8 min (12 k-points, 6 steps) on 16 vCPUs (AMD EPYC), summing to 9.6 min.", "r²SCAN+rVV10 single point, 7 runs: from 34 s (33 atoms, 250 k-points) to 3.1 min (66 atoms, 24 k-points, cell with vacuum) on 16 vCPUs (AMD EPYC), summing to 11 min.", "Together these used 7.8 vCPU-hours.", "These runs were for 4 cuts of its faces together."]}}